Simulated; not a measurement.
{"formula": "SnSe", "space_group": "Fmm2", "property": "Mössbauer parameters", "of": {"nucleus": "119Sn"}, "method": {"name": "r²SCAN+rVV10", "program": "dft", "known_error": "In our tests its isomer shifts missed 27 measured ones by 0.12 mm/s on average, and its splittings were typically a quarter off, and too large for tin(II)."}, "notes": ["The parameters are for atoms at rest. Velocities are for the γ ray of 23.87 keV. The splitting has the sign of eQVzz, for the excited level's tabulated quadrupole moment Q of −132 mb (Stone, IAEA, INDC(NDS)-0833, 2021).", "The isomer shift is against CaSnO₃ or SnO₂, from the density at the nucleus by a straight line that is fitted to the measured shifts of 27 sites. How well it ranks similar crystals hasn't been tested.", "Spin–orbit coupling is left out, which can move the gradients at and beside Sn. In our tests it moved some heavy elements' by next to nothing, and Bi's in Bi₂Se₃ by over half."], "caution": "The crystal's structure or ground state is in some doubt; see the notes after the results.", "values": {"sites": {"Sn": {"isomer_shift_mm_per_s": 3.42, "quadrupole_splitting_mm_per_s": 1.05, "Vzz_1e21_V_per_m2": -12.6, "asymmetry": 0.15, "Vzz_axis": "towards a neighbouring Se"}}}, "structure": {"cell": {"a": 5.993, "b": 12.745, "c": 6.024}, "sites": [["Sn", "8c", 0, 0.1387, 0], ["Se", "8c", 0, 0.1488, 0.4751]], "relaxed_in": "r²SCAN+rVV10", "starting_structure": "a calculated one from the Alexandria database"}, "ground_state": {"method": "r²SCAN+rVV10", "program": "dft", "energy_above_hull_meV_per_atom": 68, "magnetic_order": "none"}, "notes_on_the_results": {"notes": ["By Löwdin's projections, Sn's valence shell holds 1.82 s and 1.81 p electrons, of which the p orbital along the axis of Vzz holds 0.68 electrons, and the two across it 0.57 each on average. These counts move charge from anions to cations, so they compare only between sites with like neighbours, and to about 0.03 electron. In our tests an imbalance of under 0.2 electron followed the gradient poorly. In a few test crystals an s electron was worth about +3.6 mm/s of shift, and a p electron −0.4.", "The remaining notes are on the crystal's structure and ground state.", "The crystal lies 68 meV per atom above another structure of this formula, one from the Materials Project in space group Pnma."]}, "run_times": {"this_property": ["r²SCAN+rVV10 single point with electric field gradients, 2 runs (4 atoms): 15 s (4,000 k-points) and 27 s (9,000 k-points) on 16 vCPUs (AMD EPYC).", "r²SCAN+rVV10 single point (4 atoms, 1,944 k-points): 13 s on 16 vCPUs (AMD EPYC).", "Together these used 15 vCPU-minutes."]}}